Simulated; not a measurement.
{"formula": "TiMnAs2", "space_group": "P-3m1", "property": "relaxed structure and formation energy", "method": {"name": "r²SCAN", "program": "dft", "known_error": "On magnetic metals in our tests, it missed measured formation enthalpies by 0.08 eV per atom and volumes by 2% on average. Its competing phases and elements may have used any of our builds. Put on one zero, their energies agreed within 0.13 meV per atom in nine of ten, but about one magnetic run in fifty ended in another state."}, "notes": ["A learned potential took the relaxation's first steps, and DFT finished it. No distortion of lower symmetry was looked for, except any that an order of spins or orbitals brings, so the crystal may be unstable against one.", "The hull is built from a list of measured and predicted phases of these elements, in the same method. Most of those were relaxed by a learned potential and then loosely by DFT, which in a few left the potential's cell as it was.", "In our tests the cohesive energies of 22 transition metals missed by 0.4 eV per atom on average, and a compound carries its elements' errors in proportion.", "The states at the Fermi level are averaged over about 0.1 eV.", "Our list of phases has no other structure of this formula, so none was compared.", "r²SCAN can give a metal moments that are too large, or that the real one lacks, and can choose the wrong order."], "values": {"formation_energy_eV_per_atom": -0.778, "energy_above_hull_meV_per_atom": 0, "cohesive_energy_eV_per_atom": 4.19, "band_gap_eV": 0.0, "states_at_fermi_level_per_eV_per_atom": 0.43, "unenhanced_sommerfeld_coefficient_mJ_per_K2_per_mol_of_atoms": 1.01, "density_g_per_cm3": 6.02, "volume_Å3_per_atom": 17.44, "magnetic_order": "ferromagnetic", "kind_of_order_is_decided_in_this_method": true, "net_moment_μB_per_formula_unit": 4.21, "dimensions_of_bonding": 3, "is_polar": false, "nearest_neighbours_Å": {"Mn–As": 2.58, "Ti–As": 2.61}, "neighbours": {"Ti": "6 As at 2.61 Å and 2 Mn at 3.02 Å [TiAs₆ octahedron]", "Mn": "6 As at 2.58 Å and 2 Ti at 3.02 Å [MnAs₆ octahedron]", "As": "3 Mn at 2.58 Å and 3 Ti at 2.61 Å"}, "shortest_distances_of_other_pairs_Å": {"Ti–Ti": 3.65, "Mn–Mn": 3.65}, "lowest_mixture_of_other_formulas": [{"formula": "MnAs", "space_group": "P6_3/mmc", "share_of_atoms": 0.5, "formation_energy_eV_per_atom": -0.446, "structure_is_from": "the Materials Project"}, {"formula": "TiAs", "space_group": "P6_3/mmc", "share_of_atoms": 0.5, "formation_energy_eV_per_atom": -1.06, "structure_is_from": "the Materials Project"}], "energy_above_that_mixture_meV_per_atom": -25}, "structure": {"cell": {"a": 3.65, "c": 6.046}, "sites": [["Ti", "1a", 0, 0, 0], ["Mn", "1b", 0, 0, 0.5], ["As", "2d", "1/3", "2/3", 0.2536]], "relaxed_in": "r²SCAN", "before_relaxation": {"source": "a calculated one, made by putting other elements into a structure from the Materials Project or the Crystallography Open Database and relaxing it with the learned potential PET-OMat", "space_group": "P-3m1", "cell": {"a": 3.621, "c": 5.892}, "sites": [["Ti", "1a", 0, 0, 0], ["Mn", "1b", 0, 0, 0.5], ["As", "2d", "1/3", "2/3", 0.2659]]}}, "notes_on_the_results": {"notes": ["Through its 6 As, Ti shares faces with 2 Mn, edges with 6 Ti, and corners with 12 Mn. Through its 6 As, Mn shares faces with 2 Ti, edges with 6 Mn, and corners with 12 Ti.", "The formation energy is relative to ω-Ti (lower in r²SCAN than its usual form), antiferromagnetic δ-Mn (lower in r²SCAN than its usual form) and black As (not its usual form).", "The relaxed crystal is itself among the listed phases, one built by analogy with a form of TiCrAs₂."]}, "run_times": {"relaxation_and_ground_state": ["r²SCAN single point, 7 runs (spin-polarised): from 7 s (4 atoms, 196 k-points) to 16 s (8 atoms, 450 k-points, light settings) on 4 vCPUs (AMD EPYC), summing to 82 s.", "r²SCAN single point, 7 runs (spin-polarised): from 11 s (16 atoms, 225 k-points, light settings) to 50 s (16 atoms, 288 k-points, light settings) on 16 vCPUs (AMD EPYC), summing to 2.7 min.", "r²SCAN relaxation (4 atoms, 700 k-points, spin-polarised, 5 steps): 21 s on 4 vCPUs (AMD EPYC).", "r²SCAN relaxation, 4 runs (spin-polarised, 5 steps): from 14 s (8 atoms, 300 k-points) to 32 s (16 atoms, 200 k-points) on 16 vCPUs (AMD EPYC), summing to 90 s.", "r²SCAN single point (4 atoms, 847 k-points, spin-polarised, light settings): 34 s on 4 vCPUs (AMD EPYC).", "r²SCAN single point with band energies (4 atoms, 3,600 k-points, bands at 375 k-points, spin-polarised): 15 s on 16 vCPUs (AMD EPYC).", "Together these used 81 vCPU-minutes."]}}